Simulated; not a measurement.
{"formula": "Cu2HgSiTe2S2", "space_group": "C2", "property": "point defect", "of": {"defect": "Li on Hg's site"}, "method": {"name": "r²SCAN supercell at one k-point, searched from several starting structures in PBEsol, corrected for its size, and set against HSE06's band edges", "program": "VASP 6.6.1, with our DFT code for the band edges and the permittivity, and pydefect 0.10.1 for the correction", "known_error": "Twenty-four acceptors' levels were 0.26 eV from measured ones on average, and mostly too deep; formation energies were 0.5 eV off for Schottky and Frenkel pairs, nearly all in halides, and a like calculation of neutral oxygen vacancies was 0.8 eV off."}, "notes": ["Charges from +1 to −1 were calculated, in a supercell of 48 atoms whose images lie 10.8 Å apart. There, at one mean-value k-point, away from Γ, VASP relaxed eight defect structures with PBEsol, and then, with r²SCAN, the best at each charge that the defect held. A relaxation stops, often at its first step in the second functional, once it is predicted to gain under 4 meV more in the first or 8 meV in the second, and that gain is counted. One that runs out of steps may have up to 50 meV left. The size correction (after Kumagai and Oba) uses a static permittivity of 12.1 to 15.4 by axis, from our DFT code's perturbation theory with r²SCAN. That functional gives this crystal a direct gap of only 0.39 eV, so the permittivity is a rough one, from a coarse k-mesh that avoids the points of high symmetry.", "Only the nearest neighbours are listed, so longer bonds may be left out.", "The remaining notes are on the crystal's structure and ground state.", "r²SCAN puts Cu's and Ag's filled d levels too high, so such a compound's gap is typically 0.6 to 1.1 eV too narrow, and can close."], "caution": "Some of these results are doubtful; see the notes after them.", "structure": {"cell": {"a": 12.314, "b": 5.816, "c": 5.8, "beta": 116.01}, "sites": [["Cu", "4c", 0.2499, 0, 0.3033], ["Hg", "2a", 0, 0.5007, 0], ["Si", "2b", 0, 0.0482, 0.5], ["Te", "4c", 0.1412, 0.7927, 0.861], ["S", "4c", 0.1261, 0.2376, 0.4032]], "relaxed_in": "r²SCAN", "starting_structure": "a calculated one from the Open Quantum Materials Database"}, "values": {"host_band_gap_eV": 1.01, "stable_charges": [0, -1], "transition_levels": [{"charges": "0/-1", "above_valence_band_eV": 0.02, "below_conduction_band_eV": 0.99, "kind": "shallow acceptor"}], "formation_energy_with_fermi_level_at_valence_band_top_eV": {"0": 0.4, "-1": 0.42}, "formation_energy_with_fermi_level_in_mid_gap_eV": -0.09, "growth_for_these_energies": {"favours_the_defect": "most", "chemical_potentials_from_elements_at_0_K_eV": {"Li": -1.99, "Hg": -0.22}, "in_equilibrium_with": ["the phases into which the crystal would decompose, in its place", "solid Cu₄Si from our own calculations", "solid HgTe from the Materials Project", "solid SiS₂ from the Materials Project", "solid Cu₅Si₂S₇ (structure by analogy)", "solid Cu₃SiTe₄ from Alexandria", "solid Li₂SiS₃ from the Materials Project"]}}, "ground_state": {"method": "r²SCAN", "program": "our DFT code", "energy_above_hull_meV_per_atom": 76, "magnetic_order": "none"}, "notes_on_the_results": {"notes": ["Aligned by the mean electrostatic potential, HSE06's valence-band top lies 0.51 eV below r²SCAN's, and its conduction-band bottom 0.12 eV above r²SCAN's, whose gap is 0.39 eV with the supercell's settings. These values leave out spin–orbit coupling, which narrows the ground state's gap by 0.04 eV. Unless it is said below, a deep level stays put while those edges move, so its depth changes by that edge's shift.", "The level (0/−1) is shallow: no deeper state of its hole was found by a search that began in PBEsol, and a hydrogen-like model with a calculated band mass of 0.34 free-electron masses binds it by roughly 0.023 eV.", "At a charge of −1, it has 2 S at 2.49 Å and 2 Te at 2.81 Å, where Hg had 2 S at 2.65 Å and 2 Te at 2.79 Å, and lies 0.3 Å off the site.", "These energies put the crystal 76 meV per atom above its competing phases of other formulas, so it is taken as level with them, which narrows the chemical potentials' range or fixes them.", "With the Fermi level less than 0.59 eV below the conduction-band bottom its energy is below zero, so it would form until it had pushed the Fermi level back. No growth is in equilibrium with so unstable a crystal. Its own atoms' chemical potentials are on average 0.08 eV higher than those that are used, and one element's may be many times that, which would shift the formation energies, but not the levels."]}, "run_times": {"this_property": ["Our DFT code, r²SCAN single point (8 atoms, 48 k-points): 9 s on 4 vCPUs (AMD EPYC).", "Our DFT code, HSE06 single point with band energies (8 atoms, 75 k-points, bands at 2 k-points): 3.2 min on 16 vCPUs (Intel Xeon).", "Our DFT code, r²SCAN single point with band energies (8 atoms, 5×5×5 k-mesh, bands at 4 k-points): 17 s on 4 vCPUs (AMD EPYC).", "Our DFT code, r²SCAN DFPT permittivity and Born charges with their ground state (8 atoms, 50 k-points): 2.5 min on 16 vCPUs (AMD EPYC).", "Our DFT code, r²SCAN DFPT Γ-point phonons with their ground state (8 atoms, 50 k-points): 13 min on 16 vCPUs (Intel Xeon).", "pydefect, finite-size charge corrections, 7 runs: 2 to 3 s each on 4 vCPUs (AMD EPYC), summing to 19 s.", "Its runs, timed or not, include those on the perfect crystal, and any on an element, but not those behind its hull of competing phases."]}}